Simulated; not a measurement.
{"formula": "BaSrHfZrO6", "space_group": "P2_1", "property": "Seebeck coefficient against doping and temperature", "of": {"carriers": "holes"}, "method": {"name": "Boltzmann equation at a constant relaxation time, on HSE06's bands with spin–orbit coupling, as our own script fitted them to its levels and r²SCAN's", "program": "The DFT code and BoltzTraP2 26.3.1", "known_error": "In our only tests with gaps over 1 eV in r²SCAN, on three oxides and TiCoSb, whose gaps reach 2.2 eV, it fell short of all 14 measured coefficients, typically by a third."}, "notes": ["BoltzTraP2 interpolated the bands from 379 k-points that symmetry leaves distinct, and misses further points near the edges by about 2 meV.", "Each mass is that of one parabolic band with as many holes and the same conductivity or Seebeck coefficient.", "The values without an axis are for grains of all orientations side by side. In so low a symmetry the axes are the conductivity's principal ones, which are found anew at each doping and temperature.", "While one sign of carrier conducts, the coefficient depends on how the relaxation time changes with energy, and not on its length. The second set of values has scattering in proportion to the density of states, which in doped crystals missed measurements by more, nearly always falling short, and sometimes had the wrong sign.", "Doping only moves the Fermi level in the static crystal's bands, which is crude at 10²¹ per cm³. Phonon drag and polarons are left out, and whether the crystal can be so doped or so heated isn't calculated.", "The remaining notes are on the crystal's structure and ground state.", "The gap in r²SCAN is typically 20 to 30% too narrow, by our tests."], "caution": "Some of these results are doubtful; see the notes after them.", "structure": {"cell": {"a": 5.881, "b": 5.869, "c": 8.274, "beta": 90.02}, "sites": [["Ba", "2a", 0.2453, 0, 0.0001], ["Sr", "2a", 0.2508, 0.9831, 0.4999], ["Hf", "2a", 0.2495, 0.4947, 0.2545], ["Zr", "2a", 0.2494, 0.4946, 0.7454], ["O", "2a", 0.0105, 0.7582, 0.7702], ["O", "2a", 0.0123, 0.7567, 0.2298], ["O", "2a", 0.186, 0.504, 0.4993], ["O", "2a", 0.293, 0.4949, 0.0012], ["O", "2a", 0.4876, 0.2353, 0.286], ["O", "2a", 0.4898, 0.2335, 0.714]], "relaxed_in": "r²SCAN", "starting_structure": "a calculated one from the Materials Project"}, "values": {"net_doping_per_cm3": [1e+18, 1e+19, 1e+20, 1e+21], "seebeck_coefficient_microvolt_per_K": {"300 K": [763, 565, 367, 173], "600 K": [832, 634, 435, 238], "900 K": [866, 668, 470, 272]}, "seebeck_coefficient_with_scattering_by_density_of_states_microvolt_per_K": {"300 K": [722, 524, 328, 145], "600 K": [802, 603, 405, 211], "900 K": [840, 642, 444, 247]}, "seebeck_coefficient_by_axis_microvolt_per_K": {"best conducting": {"300 K": [763, 565, 366, 173], "600 K": [831, 632, 434, 237], "900 K": [872, 674, 475, 277]}, "second": {"300 K": [766, 568, 370, 171], "600 K": [838, 640, 442, 246], "900 K": [867, 668, 470, 272]}, "third": {"300 K": [760, 561, 364, 176], "600 K": [826, 628, 430, 232], "900 K": [860, 661, 463, 265]}}, "conductivity_over_relaxation_time_1e18_per_ohm_m_s": {"300 K": [0.01, 0.1, 1.0, 10], "600 K": [0.0098, 0.098, 0.98, 9.7], "900 K": [0.009, 0.09, 0.9, 8.9]}, "conductivity_over_relaxation_time_by_axis_1e18_per_ohm_m_s": {"best conducting": {"300 K": [0.01, 0.1, 1.0, 11], "600 K": [0.0099, 0.099, 0.99, 9.8], "900 K": [0.0093, 0.093, 0.93, 9.3]}, "second": {"300 K": [0.01, 0.1, 1.0, 10], "600 K": [0.0098, 0.098, 0.98, 9.8], "900 K": [0.0091, 0.091, 0.91, 9.0]}, "third": {"300 K": [0.0098, 0.098, 0.98, 9.8], "600 K": [0.0097, 0.097, 0.96, 9.5], "900 K": [0.0087, 0.087, 0.86, 8.5]}}, "fermi_level_below_the_valence_band_top_eV": {"300 K": [-0.16, -0.1, -0.04, 0.03], "600 K": [-0.38, -0.26, -0.14, -0.01], "900 K": [-0.61, -0.43, -0.26, -0.07]}, "conductivity_mass_in_electron_masses": {"300 K": [2.8, 2.8, 2.8, 2.7], "600 K": [2.9, 2.9, 2.9, 2.9], "900 K": [3.1, 3.1, 3.1, 3.2]}, "seebeck_mass_in_electron_masses": {"300 K": [8.1, 8.1, 8.0, 7.6], "600 K": [6.9, 6.9, 6.8, 6.6], "900 K": [6.0, 6.0, 6.0, 5.8]}, "highest_power_factor_over_relaxation_time_1e10_W_per_m_K2_s": {"300 K": 31, "600 K": 55, "900 K": 66}, "doping_at_that_power_factor_per_cm3": {"300 K": 1e+21, "600 K": 1e+21, "900 K": 1e+21}, "seebeck_coefficient_at_that_power_factor_microvolt_per_K": {"300 K": 173, "600 K": 238, "900 K": 272}, "gap_of_these_bands_eV": 5.17}, "ground_state": {"method": "r²SCAN", "program": "dft", "energy_above_hull_meV_per_atom": 12, "magnetic_order": "none"}, "notes_on_the_results": {"notes": ["The bands are r²SCAN's, corrected by a fit to HSE06's own levels at 38 k-points. Near the edges the fit misses a point that is left out of it by about 2 meV, on average.", "The bands have a gap of 5.17 eV, against a gap of 4.17 eV in r²SCAN with spin–orbit coupling.", "Within 0.3 eV of their top, the valence bands have maxima at the zone-boundary point k = (0.5, 0.5, 0) (one valley, shared by 2 bands), at the zone-boundary point k = (0, 0, 0.5) (one valley, 0.01 eV lower), at the zone-boundary point k = (0, 0, 0.5) (one valley, 0.03 eV lower), at Γ (one valley, 0.18 eV lower) and further off at other points. Here k is in the reciprocal axes of the conventional cell. Near the valence band's top the fit misses one of HSE06's own levels by 48 meV, so a valley there may be only the fit's, and the holes' masses and coefficients may be well off. Valleys with a barrier of under 15 meV between them count as one.", "The highest power factor is sought among the dopings of 10¹⁷ to 10²¹ per cm³ that give the coefficient the carriers' own sign, and leave the Fermi level within 0.5 eV of the gap. At 300, 600 and 900 K it is still rising at one of those limits.", "The remaining notes are on the crystal's structure and ground state.", "An estimate puts this formula's other structure higher. It rests on a stored DFT result in the DFT code's r²SCAN+rVV10, shifted by a fit to the scale of the DFT code's r²SCAN. Only the shift depends on a structure that a learned potential relaxed."]}, "run_times": {"this_property": ["r²SCAN+SOC single point with band energies, 9 runs (20 atoms, 36 k-points): from 27 s (bands at 5 k-points) to 2.9 min (bands at 69 k-points) on 16 vCPUs, summing to 16 min.", "Gaussian-process model of a hybrid's correction to the bands, 3 runs: 2 to 6 s each on 4 vCPUs (AMD EPYC), summing to 13 s.", "HSE06+SOC single point with band energies, 4 runs (20 atoms, 18 k-points, light settings): from 1.8 min to 2.6 min (both of those: bands at 9 k-points) on 32 vCPUs, summing to 9.4 min.", "BoltzTraP2, band interpolation and Boltzmann transport (20 atoms, 40 bands, 379 irreducible k-points): 15 s on 4 vCPUs (Intel Xeon).", "BoltzTraP2, band interpolation and search for valleys (20 atoms, 40 bands, 379 irreducible k-points): 6 s on 4 vCPUs (AMD EPYC).", "Together these used 9.4 vCPU-hours."]}}